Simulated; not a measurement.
{"material": "amorphous Ti₀.₆Tb₀.₄O₁.₈ on GaN", "family": "amorphous insulators on GaN and silicon carbide", "design": {"channel": "GaN", "host": "Ti", "guest": "Tb", "share": 0.4, "nitrogen": 0}, "what": "one cell of amorphous Ti₀.₆Tb₀.₄O₁.₈", "formula": "Tb14Ti21O63", "method": "Quenched from the melt with the learned potential PET-MAD, which also gave the vibrations, and relaxed with its cell in r²SCAN (our DFT code). The gap with vibrations is from one snapshot, so its difference from the gap at rest is noisy. A gap is at Γ. It passes over one filled level for every 20 anions, and up to as many empty ones that are spread over fewer than ten atoms. The optical permittivity is from r²SCAN in VASP.", "check_against_measurements": {"summary": "Barriers for holes were compared with 18 photoemission values from three groups, mostly of simple oxides on GaN. A change of insulator within one group's values was 0.63 eV off, against 1.03 eV for predicting no change, but among the metal oxides alone it was hardly better than predicting no change. Barriers for electrons failed the same check (1.6 eV off, no better than no change), and oxynitrides, the interface's own dipole and the other properties are unchecked.", "properties": {"barrier for holes": {"bar": "missed, with an error in a change of 0.63 eV, where 0.5 was allowed and predicting no change gives 1.03", "least_change_taken_as_resolved": "0.65 eV"}}, "failed": {"barrier for electrons": "an error in a change of 1.63 eV, against a bar of 0.50 and 1.60 for predicting no change"}}, "known_limit": "Against 12 measured cases on GaN and SiC, ten of this method's conduction edges were within about 0.8 eV, as often high as low. MgO's was about 3 eV too low, and that of an oxide of Al and Ti 1.5 eV too high. So a change in the barrier for electrons between insulators was no better than predicting none. Where our DFT code holds a lanthanide's 4f shell in the core, it uses pslibrary's PAW files with an added f projector. That projector was set by agreement with VASP, so a repeat in VASP isn't wholly independent.", "caveats": ["The learned potential treated Tb as Y. DFT has Tb with its 4f shell in the core, so the edges leave out any 4f levels.", "By our own rule, a cell is partly crystallised if its cations' strongest Bragg peak is over half a perfect crystal's. Glassy ones have 0.15 to 0.4 of it, and some lie between.", "The hybrid's gaps of these glasses can miss those of real films by about 2 eV either way. Silica's is 9.9 eV against a measured 8.9 (Afanas'ev and Stesmans, 2000), and MgO's barriers on GaN are 2.3 eV for holes and 0.1 for electrons, against a measured 1.2 and 2.8 (Supardan and colleagues, 2019)."], "quench_ps": 13.8, "partly_crystallised": false, "density_g_cm3": 5.536, "optical_permittivity_zz": 4.458, "gap_ev": {"r2scan": 3.266, "hse06": 4.407, "dielectric_dependent_pbe0": 4.931, "dielectric_dependent_pbe0_with_vibrations": 4.767}, "cations": {"Tb": {"anions_around": 7.143, "median_bond_angstrom": 2.344}, "Ti": {"anions_around": 5.19, "median_bond_angstrom": 1.905}}, "largest_force_left_ev_angstrom": 0.044, "structure_from_learned_potential": {"lattice_angstrom": [[10.815, 0.0, 0.0], [0.0, 10.815, 0.0], [0.0, 0.0, 10.815]], "sites_fractional": [["O", 0.1623, 0.572, 0.1455], ["Tb", 0.4614, 0.3741, 0.6139], ["Tb", 0.0005, 0.4911, 0.2853], ["O", 0.9769, 0.0371, 0.6264], ["Ti", 0.3569, 0.2472, 0.314], ["Ti", 0.4608, 0.5932, 0.9348], ["O", 0.0028, 0.691, 0.2675], ["O", 0.47, 0.4678, 0.8105], ["Ti", 0.1569, 0.3413, 0.5136], ["O", 0.8806, 0.9305, 0.1444], ["O", 0.7691, 0.323, 0.9697], ["O", 0.6482, 0.318, 0.7282], ["O", 0.4206, 0.573, 0.2807], ["O", 0.4341, 0.9282, 0.7332], ["Ti", 0.7811, 0.5514, 0.0493], ["Ti", 0.3899, 0.7661, 0.7029], ["O", 0.1953, 0.4611, 0.3554], ["O", 0.1118, 0.3128, 0.9523], ["O", 0.3024, 0.3232, 0.1716], ["Tb", 0.6088, 0.4895, 0.3345], ["O", 0.3627, 0.501, 0.0277], ["Ti", 0.8452, 0.9203, 0.5741], ["O", 0.708, 0.4359, 0.1613], ["O", 0.903, 0.199, 0.1715], ["O", 0.9295, 0.1603, 0.8574], ["O", 0.1056, 0.7686, 0.0188], ["O", 0.2616, 0.2169, 0.4565], ["O", 0.3643, 0.7161, 0.8634], ["O", 0.5962, 0.095, 0.8325], ["Ti", 0.9536, 0.3229, 0.9228], ["O", 0.46, 0.9467, 0.4531], ["Ti", 0.964, 0.1933, 0.6994], ["O", 0.7734, 0.7744, 0.5442], ["Ti", 0.5193, 0.1092, 0.9907], ["O", 0.2252, 0.7715, 0.3714], ["O", 0.1201, 0.5564, 0.8583], ["O", 0.9879, 0.8492, 0.4737], ["Ti", 0.1098, 0.9059, 0.6752], ["Tb", 0.9317, 0.8687, 0.9482], ["O", 0.9909, 0.3369, 0.4366], ["O", 0.3206, 0.7981, 0.149], ["Ti", 0.0025, 0.038, 0.1599], ["Tb", 0.5924, 0.0559, 0.3477], ["O", 0.903, 0.6537, 0.9374], ["Ti", 0.6689, 0.1542, 0.6773], ["Ti", 0.1667, 0.7536, 0.198], ["O", 0.6069, 0.8791, 0.234], ["Tb", 0.2729, 0.9204, 0.9809], ["O", 0.9309, 0.3808, 0.7643], ["O", 0.9436, 0.4691, 0.0704], ["Ti", 0.6066, 0.9092, 0.8101], ["Ti", 0.6287, 0.8192, 0.0783], ["O", 0.7235, 0.8575, 0.9264], ["O", 0.7115, 0.2479, 0.3188], ["O", 0.1116, 0.2515, 0.6497], ["O", 0.9643, 0.8298, 0.741], ["Ti", 0.3019, 0.4892, 0.2013], ["Tb", 0.8355, 0.4365, 0.5599], ["O", 0.2708, 0.4405, 0.5897], ["Ti", 0.7437, 0.2572, 0.1485], ["O", 0.6237, 0.4867, 0.54], ["O", 0.7236, 0.9788, 0.6907], ["Ti", 0.6436, 0.6579, 0.5845], ["O", 0.5807, 0.7517, 0.7279], ["Tb", 0.4429, 0.7828, 0.3377], ["O", 0.5129, 0.9287, 0.9784], ["Ti", 0.1149, 0.9245, 0.3976], ["Tb", 0.9717, 0.6238, 0.7317], ["O", 0.8214, 0.5374, 0.3763], ["Tb", 0.8198, 0.7497, 0.3343], ["Tb", 0.3122, 0.3098, 0.909], ["Tb", 0.2167, 0.6174, 0.5093], ["O", 0.1987, 0.9736, 0.5347], ["O", 0.6415, 0.1247, 0.1163], ["O", 0.6179, 0.6864, 0.4056], ["O", 0.0735, 0.0159, 0.0137], ["Tb", 0.8856, 0.1725, 0.395], ["O", 0.7787, 0.5901, 0.675], ["O", 0.4713, 0.3419, 0.3896], ["Ti", 0.0607, 0.5978, 0.9983], ["O", 0.4234, 0.1126, 0.2583], ["O", 0.1902, 0.9733, 0.7937], ["O", 0.1257, 0.918, 0.2179], ["O", 0.7548, 0.6901, 0.1386], ["Tb", 0.3629, 0.0726, 0.6027], ["O", 0.4246, 0.669, 0.5664], ["O", 0.0323, 0.5443, 0.5582], ["O", 0.371, 0.234, 0.7278], ["O", 0.6516, 0.5426, 0.9348], ["O", 0.5181, 0.2878, 0.9731], ["O", 0.5587, 0.1581, 0.5587], ["O", 0.5265, 0.6967, 0.0607], ["Ti", 0.6263, 0.3778, 0.8835], ["O", 0.0442, 0.0727, 0.3404], ["O", 0.7828, 0.9968, 0.4362], ["O", 0.3525, 0.1124, 0.986], ["O", 0.21, 0.7577, 0.6626], ["O", 0.8186, 0.2171, 0.5969]]}, "structure_after_r2scan": {"lattice_angstrom": [[10.938, -0.206, 0.054], [-0.206, 11.24, 0.179], [0.054, 0.179, 10.348]], "sites_fractional": [["O", 0.1639, 0.5781, 0.1403], ["Tb", 0.461, 0.3561, 0.6023], ["Tb", 0.9925, 0.5056, 0.2999], ["O", 0.9721, 0.0472, 0.6084], ["Ti", 0.3796, 0.2478, 0.3027], ["Ti", 0.4589, 0.5798, 0.9166], ["O", 0.9919, 0.6968, 0.2479], ["O", 0.4703, 0.4445, 0.8078], ["Ti", 0.1703, 0.3298, 0.5116], ["O", 0.8843, 0.9321, 0.1659], ["O", 0.7711, 0.3273, 0.9659], ["O", 0.6521, 0.3205, 0.7208], ["O", 0.4143, 0.5823, 0.2794], ["O", 0.4679, 0.9191, 0.737], ["Ti", 0.7788, 0.5482, 0.0501], ["Ti", 0.4256, 0.7589, 0.7014], ["O", 0.1897, 0.4693, 0.3605], ["O", 0.1163, 0.3232, 0.954], ["O", 0.2946, 0.3267, 0.1843], ["Tb", 0.6117, 0.5181, 0.323], ["O", 0.3624, 0.4945, 0.0261], ["Ti", 0.8411, 0.9252, 0.5939], ["O", 0.7284, 0.4304, 0.1747], ["O", 0.9167, 0.1956, 0.1617], ["O", 0.9364, 0.1669, 0.8672], ["O", 0.1042, 0.7663, 0.0038], ["O", 0.2921, 0.2244, 0.4586], ["O", 0.3486, 0.6769, 0.8306], ["O", 0.6018, 0.1139, 0.8511], ["Ti", 0.9602, 0.3266, 0.925], ["O", 0.4519, 0.9581, 0.4456], ["Ti", 0.9697, 0.1966, 0.7023], ["O", 0.7976, 0.7655, 0.5731], ["Ti", 0.5026, 0.1173, 0.0421], ["O", 0.2088, 0.766, 0.3686], ["O", 0.0918, 0.5627, 0.8356], ["O", 0.9829, 0.8626, 0.4615], ["Ti", 0.1059, 0.9108, 0.6688], ["Tb", 0.9212, 0.8553, 0.9664], ["O", 0.0005, 0.3288, 0.4462], ["O", 0.3198, 0.7995, 0.1445], ["Ti", 0.0057, 0.0417, 0.1511], ["Tb", 0.6069, 0.0506, 0.347], ["O", 0.8929, 0.656, 0.9379], ["Ti", 0.6701, 0.1619, 0.6774], ["Ti", 0.1658, 0.7494, 0.1889], ["O", 0.6036, 0.8725, 0.239], ["Tb", 0.2538, 0.9353, 0.989], ["O", 0.9432, 0.3628, 0.7505], ["O", 0.9442, 0.4724, 0.0674], ["Ti", 0.6024, 0.9542, 0.8408], ["Ti", 0.6176, 0.8097, 0.08], ["O", 0.7156, 0.8645, 0.9373], ["O", 0.7358, 0.2319, 0.3321], ["O", 0.1273, 0.234, 0.6521], ["O", 0.9489, 0.8618, 0.7503], ["Ti", 0.2961, 0.4938, 0.2068], ["Tb", 0.8317, 0.4226, 0.5665], ["O", 0.271, 0.4344, 0.5939], ["Ti", 0.7603, 0.2541, 0.1567], ["O", 0.6141, 0.4886, 0.5362], ["O", 0.7199, 0.9916, 0.6986], ["Ti", 0.6645, 0.6408, 0.5909], ["O", 0.5724, 0.6952, 0.7284], ["Tb", 0.4324, 0.7878, 0.3476], ["O", 0.51, 0.9472, 0.0017], ["Ti", 0.1182, 0.9206, 0.383], ["Tb", 0.9537, 0.6604, 0.7089], ["O", 0.8131, 0.5499, 0.3881], ["Tb", 0.8219, 0.7655, 0.3387], ["Tb", 0.3169, 0.3052, 0.912], ["Tb", 0.2018, 0.6128, 0.5253], ["O", 0.1988, 0.9755, 0.5226], ["O", 0.6647, 0.1241, 0.1244], ["O", 0.6215, 0.6989, 0.4196], ["O", 0.0611, 0.0096, 0.9923], ["Tb", 0.9074, 0.1564, 0.404], ["O", 0.7787, 0.5622, 0.691], ["O", 0.4902, 0.3495, 0.3629], ["Ti", 0.0538, 0.5998, 0.9876], ["O", 0.4506, 0.1237, 0.2226], ["O", 0.222, 0.9636, 0.7748], ["O", 0.1343, 0.9178, 0.1952], ["O", 0.7318, 0.6789, 0.1444], ["Tb", 0.3617, 0.0611, 0.6145], ["O", 0.387, 0.705, 0.5479], ["O", 0.0091, 0.5529, 0.5416], ["O", 0.3772, 0.2214, 0.7333], ["O", 0.6424, 0.5264, 0.9458], ["O", 0.5171, 0.2836, 0.9975], ["O", 0.5585, 0.1573, 0.5554], ["O", 0.5137, 0.7002, 0.0291], ["Ti", 0.6236, 0.3688, 0.8882], ["O", 0.0663, 0.0742, 0.3224], ["O", 0.7811, 0.9843, 0.4395], ["O", 0.3407, 0.1171, 0.9964], ["O", 0.1399, 0.7579, 0.6523], ["O", 0.8191, 0.2118, 0.599]]}, "run_times": ["r²SCAN and HSE06 on the channel's crystal in our DFT code (4 atoms): 11 s on 16 vCPUs (Intel Xeon).", "melt, quench and vibrations of the glass with PET-MAD, 6 runs (98 atoms): 2,085 to 2,365 s each on 4 vCPUs (AMD EPYC).", "r²SCAN relaxation of the glass in our DFT code, 6 runs (98 atoms): 110 to 521 s each on 16 vCPUs (AMD EPYC, Intel Xeon).", "levels of the glass in our DFT code, once with HSE06 and twice with dielectric-dependent PBE0, 6 runs (98 atoms): 219 to 518 s each on 16 vCPUs (AMD EPYC, Intel Xeon).", "melt and quench of the insulator on the channel with PET-MAD, 10 runs (289 atoms): 885 to 2,117 s each on 16 vCPUs (AMD EPYC, Intel Xeon).", "r²SCAN relaxation of the stack in our DFT code, 10 runs (379 atoms): 590 to 1,278 s each on 16 vCPUs (AMD EPYC, Intel Xeon)."]}